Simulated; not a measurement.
{"formula": "Ba8SrAg2", "space_group": "C2/m", "property": "Bader charges", "method": {"name": "r²SCAN, with Bader's analysis of the density", "program": "our DFT code", "known_error": "In our tests on over 100 crystals, our DFT code's and VASP's mean charges of an element differed by 0.01 e in the median, and by about 0.3 e at most, in perchlorates, where our DFT code's match a calculation with all the electrons."}, "notes": ["A Bader charge is not an oxidation state: in a salt it's usually smaller, and in an alloy it also counts how the atoms share the space.", "Our own script averages the atoms' charges, and gives any maximum of the density on a bond between two like atoms of a non-metal or metalloid to those atoms.", "The remaining notes are on the crystal's structure and ground state.", "r²SCAN can give a metal moments that are too large, or that the real one lacks, and can choose the wrong order."], "caution": "Some of these results are doubtful; see the notes after them.", "structure": {"cell": {"a": 15.101, "b": 10.165, "c": 8.038, "beta": 89.92}, "sites": [["Ba", "4i", 0.1366, 0, 0.5788], ["Ba", "4i", 0.3927, 0, 0.2902], ["Ba", "8j", 0.1525, 0.2838, 0.1924], ["Sr", "2a", 0, 0, 0], ["Ag", "4i", 0.2133, 0, 0.0121]], "relaxed_in": "r²SCAN", "starting_structure": "a calculated one from the Alexandria database"}, "values": {"mean_charges_e": null}, "ground_state": {"method": "r²SCAN", "program": "our DFT code", "energy_above_hull_meV_per_atom": 67, "magnetic_order": "ferromagnetic"}, "notes_on_the_results": {"notes": ["A run for this analysis departs from the ground state's: a moment differs by 0.24 μB. So one of the two isn't converged, or they are in different states. For that reason its figures, which follow, don't count as the crystal's values.", "Bader charges, in e, as each element's mean: Ba +0.47, Sr +0.09 and Ag −1.94.", "The atoms' regions have mean volumes, in Å³, of: Ba 56.0, Sr 57.0 and Ag 56.0."]}, "run_times": {"this_property": ["Our DFT code, r²SCAN single point with Bader charges (11 atoms, 150 k-points, spin-polarised): 12 min on 16 vCPUs (AMD EPYC)."]}}